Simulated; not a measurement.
{"formula": "Sr3Re2O9", "space_group": "R-3m", "property": "optical response and colour of a metal", "method": {"name": "r²SCAN", "program": "dft", "known_error": "In our tests on 21 metals, its reflectance near 633 nm missed the measured one by 4 percentage points in the median, but by 19 to 28 in copper, TiN and AuAl₂, and in an earlier test by 38 in VN."}, "notes": ["The spectrum is that of independent particles, without local fields or spin–orbit coupling. The free electrons' damping isn't calculated, but taken as 0.1 eV. The transitions between bands are smeared by 0.1 eV, and their lifetimes, which would smooth peaks and dips, are left out.", "A reflectance is a flat surface's at normal incidence, and the colour is that of its mirror reflection in daylight. They and ε are means over polarisations. The film is free-standing and has that mean ε, and the sunlight is AM1.5G. The sphere is far smaller than the wavelength, and a value for a range is a mean over photon energy. The dip is the lowest clear local minimum from 390 to 750 nm, and its place is only rough.", "The lowest plasmon is taken as the first energy at which ε₁ rises through zero with an ε₂ under 2, or under 5 if that zero is sharp. The strongest peak of energy loss can lie far higher."], "structure": {"cell": {"a": 5.522, "c": 20.062}, "sites": [["Sr", "3a", 0, 0, 0], ["Sr", "6c", 0, 0, 0.2084], ["Re", "6c", 0, 0, 0.3936], ["O", "9e", 0.5, 0, 0], ["O", "18h", 0.1643, 0.8357, 0.5598]], "relaxed_in": "r²SCAN", "starting_structure": "a calculated one, made by putting other elements into a structure from the Materials Project or the Crystallography Open Database and relaxing it with the learned potential PET-OMat"}, "values": {"unscreened_plasma_energy_of_free_electrons_eV": 2.41, "least_unscreened_plasma_energy_over_polarisations_eV": 0.84, "polarisation_of_plasmon_and_onset": "across c", "lowest_plasmon_eV": 1.73, "interband_onset_eV": null, "width_of_clear_window_above_plasmon_eV": 1.73, "reflectance_percent": {"450 nm": 14, "550 nm": 7, "633 nm": 1, "650 nm": 0}, "permittivity_at_633_nm": {"ε1": 1.5, "ε2": 0.09}, "dip_in_reflectance": {"wavelength_nm": 650, "reflectance_percent": 0}, "interband_ε2": {"0.5 eV": 12, "0.75 eV": 7.5, "1 eV": 7.9, "1.25 eV": 9.7, "1.5 eV": 1.1, "2 eV": 0.0, "3 eV": 0.24, "5 eV": 4.0}, "colour_CIELAB": {"L*": 30, "a*": -7, "b*": -22, "C*": 23}, "sunlight_absorbed_by_an_opaque_piece_percent": 62, "daylight_through_a_10_nm_film_percent": 98, "width_of_hyperbolic_range_eV": 0.0, "absorption_of_a_small_sphere_in_water_um2_per_um3": {"400 to 700 nm": 0.72, "700 to 1350 nm": 29}, "mean_interband_ε2_from_800_to_2500_nm": 7.3}, "ground_state": {"method": "r²SCAN", "program": "dft", "energy_above_hull_meV_per_atom": 7, "magnetic_order": "none"}, "notes_on_the_results": {"notes": ["The free electrons' plasma energy is 2.41 eV (2.9 across c and 0.8 along c). The plasmon is given for light polarised across c, where the crystal conducts best. With the transitions between bands, the lowest plasmon lies at 1.73 eV, where that polarisation's ε₁ rises through zero and ε₂, with the free electrons' part, is 0.18. By axis, the lowest plasmons are: 1.73 eV across c and 1.81 eV along c.", "Up to 8 eV, the mean ε₂ of the transitions between bands has local peaks of 11 at 1.2 eV, 9.5 at 4.3 eV and 6.3 at 7.8 eV. For light polarised across c, the ε₂ of the transitions between bands is already over 1 at 0.3 eV, the lowest energy that is looked at, so no onset is given. But it falls under 1 higher up. Counting only energies below 5 eV, it stays there longest from 1.45 eV, and that stretch ends at 3.47 eV. It stays under 1 from the plasmon up to 3.47 eV, which is a clear window of 1.73 eV.", "Between 0.5 and 5 eV, a small sphere of it in water absorbs with its most prominent peak at 1.48 eV, where its cross-section for each volume is 128 μm² per μm³ and ε is −3.4 + 0.91i for the polarisation that absorbs most. The sphere's plasmon needs ε₁ near −3.5 and a small ε₂.", "From 0.3 eV, the lowest energy that is looked at, to 1.15 eV, ε₁ is negative for one polarisation and positive for another, and that is the widest of several such stretches. But to count as hyperbolic it has to be larger in size than ε₂ in both, and no such range is 0.05 eV wide. Within that stretch it comes nearest at 0.64 eV, where ε is −23 + 7.5i across c and 9.0 + 14i along c."]}, "run_times": {"this_property": ["r²SCAN single point with independent-particle optics (14 atoms, 320 k-points, 141 bands, k·p interpolation between the k-points): 2.4 min on 4 vCPUs (Intel Xeon)."]}}